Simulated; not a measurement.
{"series": "cyclo[C(CH2CH3)(SiH2)CHCHCHCH]* → (EtCp)* + SiH2* (EtCp is ethylcyclopentadienyl, C7H9), on the clean faces of conductors", "what_changes": "the face", "about": "These values are gathered from the members' own records, and the series may have further members that aren't given here. A pair of members is compared in the methods that have both. The methods disagree on it if two put it in opposite orders, each by more than any stated margin, and it's otherwise too close to tell if one is within that margin. Signs are counted likewise. A percentage is null where the mean size is within the margin. Agreement between methods doesn't show that they're right.", "quantities": [{"quantity": "the reaction's energy, in eV", "methods_and_checks": ["Plane-wave PAW DFT. rev-vdW-DF2 made the structures and vibrations, from starts that learned potentials proposed, and r²SCAN+rVV10, optB88-vdW and RPBE are single points on those structures. optB88-vdW is close kin to rev-vdW-DF2, so their agreement shows little, and RPBE has no dispersion, so it binds large fragments too weakly. A star marks what is adsorbed. Each fragment is alone in its cell on a clean face, where a film that grows is crowded and rough. Energies are electronic, with no zero-point energy unless they say so. Against 9 binding energies of H, O and small molecules on Ru, Rh and Ir, derived from measurements, the mean absolute error was 0.33 eV (29% of the mean size) in rev-vdW-DF2, 0.49 (43%) in r²SCAN+rVV10, 0.33 (29%) in optB88-vdW and 0.29 (25%) in RPBE. In rev-vdW-DF2, all of them were too strong. RPBE's error is mostly that of NH₃ and two alkanes, which it binds too weakly or not at all. In rev-vdW-DF2, 7 differences between them of over 0.2 eV (0.61 on average) were 25% off, and 100% had the right sign. So rev-vdW-DF2 missed our pass mark (0.2 eV and 25%, with differences under 50% off and 85% right in sign). Trends between faces are barely tested. No measured case had a halogen, a precursor or a large ligand, or was on Mo or a compound."], "members": [{"member": "CoSi₂(110)", "rev-vdW-DF2": -0.01, "r²SCAN+rVV10": -0.17, "optB88-vdW": 0.21, "RPBE": -0.07}, {"member": "CoSi₂(111)", "rev-vdW-DF2": -0.39, "r²SCAN+rVV10": -0.48, "optB88-vdW": -0.39, "RPBE": -0.41}, {"member": "CsCl-type RuSi(110)", "rev-vdW-DF2": 0.33, "r²SCAN+rVV10": 0.39, "optB88-vdW": 0.26, "RPBE": 0.38}, {"member": "IrSi(011)", "rev-vdW-DF2": 0.09, "r²SCAN+rVV10": 0.06, "optB88-vdW": 0.0, "RPBE": -0.11}, {"member": "NiSi(010)", "rev-vdW-DF2": -0.44, "r²SCAN+rVV10": -0.64, "optB88-vdW": -0.43, "RPBE": -0.51}, {"member": "NiSi(111)", "rev-vdW-DF2": -0.72, "r²SCAN+rVV10": -0.86, "optB88-vdW": -0.81, "RPBE": -0.86}, {"member": "NiSi₂(111)", "rev-vdW-DF2": -0.06, "r²SCAN+rVV10": -0.02, "optB88-vdW": -0.04, "RPBE": -0.27}, {"member": "δ-Ni₂Si(100)", "rev-vdW-DF2": -0.06, "r²SCAN+rVV10": -0.13, "optB88-vdW": -0.13, "RPBE": -0.1}], "agreement": {"margin": 0.05, "all methods but RPBE": {"on_each_member's_sign": {"agree": 5, "disagree": 1, "too_close_to_tell": 2}, "on_each_pair's_order": {"agree": 21, "disagree": 2, "too_close_to_tell": 5}}, "all methods": {"on_each_member's_sign": {"agree": 5, "disagree": 2, "too_close_to_tell": 1}, "on_each_pair's_order": {"agree": 20, "disagree": 3, "too_close_to_tell": 5}}, "r²SCAN+rVV10 against rev-vdW-DF2": {"on_each_member's_sign": {"agree": 6, "disagree": 0, "too_close_to_tell": 2}, "on_each_pair's_order": {"agree": 24, "disagree": 0, "too_close_to_tell": 4}, "mean_difference": -0.0737, "mean_absolute_difference_as_percent_of_the_mean_size": 37.6, "mean_absolute_difference_in_changes_between_members_as_percent_of_their_mean_size": 28.5}, "optB88-vdW against rev-vdW-DF2": {"on_each_member's_sign": {"agree": 5, "disagree": 0, "too_close_to_tell": 3}, "on_each_pair's_order": {"agree": 21, "disagree": 1, "too_close_to_tell": 6}, "mean_difference": -0.00875, "mean_absolute_difference_as_percent_of_the_mean_size": 27.1, "mean_absolute_difference_in_changes_between_members_as_percent_of_their_mean_size": 27.2}, "RPBE against rev-vdW-DF2": {"on_each_member's_sign": {"agree": 6, "disagree": 1, "too_close_to_tell": 1}, "on_each_pair's_order": {"agree": 22, "disagree": 0, "too_close_to_tell": 6}, "mean_difference": -0.0863, "mean_absolute_difference_as_percent_of_the_mean_size": 37.6, "mean_absolute_difference_in_changes_between_members_as_percent_of_their_mean_size": 27.2}}}, {"quantity": "the barrier, as the rise from the reactants to the highest of them, the top and the products, in eV", "methods_and_checks": ["Plane-wave PAW DFT. rev-vdW-DF2 made the structures and vibrations, from starts that learned potentials proposed, and r²SCAN+rVV10, optB88-vdW and RPBE are single points on those structures. optB88-vdW is close kin to rev-vdW-DF2, so their agreement shows little, and RPBE has no dispersion, so it binds large fragments too weakly. A star marks what is adsorbed. Each fragment is alone in its cell on a clean face, where a film that grows is crowded and rough. Energies are electronic, with no zero-point energy unless they say so. Against 15 barriers of small molecules on Ru, Rh, Ir and NiAl, derived from measurements (three are those of functionals that match molecular beams, one of them RPBE), the mean absolute error was 0.41 eV (46% of the mean size) in rev-vdW-DF2, 0.50 (55%) in r²SCAN+rVV10, 0.35 (39%) in optB88-vdW and 0.16 (18%) in RPBE. On average rev-vdW-DF2 put the 7 from the gas 0.56 eV (77%) too low, the 5 splittings on the surface 0.29 eV (31%) too low and the 3 recombinations 0.28 eV (22%) too high. In rev-vdW-DF2, 29 differences between them of over 0.2 eV (0.87 on average) were 58% off, and 86% had the right sign. So rev-vdW-DF2 missed our pass mark (0.2 eV and 25%, with differences under 50% off and 85% right in sign). RPBE met it. Trends between faces are barely tested. No measured case had a halogen, a precursor or a large ligand, or was on Mo or a silicide."], "members": [{"member": "CoSi₂(110)", "rev-vdW-DF2": 0.73, "r²SCAN+rVV10": 0.83, "optB88-vdW": 0.77, "RPBE": 0.57}, {"member": "CoSi₂(111)", "rev-vdW-DF2": 0.45, "r²SCAN+rVV10": 0.46, "optB88-vdW": 0.44, "RPBE": 0.5}, {"member": "CsCl-type RuSi(110)", "rev-vdW-DF2": 1.01, "r²SCAN+rVV10": 1.05, "optB88-vdW": 0.91, "RPBE": 0.71}, {"member": "IrSi(011)", "rev-vdW-DF2": 1.01, "r²SCAN+rVV10": 1.1, "optB88-vdW": 1.04, "RPBE": 1.05}, {"member": "NiSi(010)", "rev-vdW-DF2": 0.77, "r²SCAN+rVV10": 0.8, "optB88-vdW": 0.78, "RPBE": 0.69}, {"member": "NiSi(111)", "r²SCAN+rVV10": 1.07, "optB88-vdW": 0.85, "RPBE": 0.73}, {"member": "NiSi₂(111)", "rev-vdW-DF2": 0.97, "r²SCAN+rVV10": 1.1, "optB88-vdW": 1.05, "RPBE": 0.95}, {"member": "δ-Ni₂Si(100)", "rev-vdW-DF2": 1.03, "r²SCAN+rVV10": 1.07, "optB88-vdW": 1.1, "RPBE": 1.0}]}]}